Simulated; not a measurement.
{"material": "amorphous Al₆₂La₂₉Si₉ oxide", "nominal_atomic_percent": {"Al": 24.36, "La": 11.39, "O": 60.71, "Si": 3.54}, "how_its_cells_were_made": "The learned potential PET-MAD-S 1.6 cooled 6 melts of about 100 atoms (starting temperature 3300 to 4100 K) at 72 to 91 K/ps, with its pressure corrected to DFT's, to 45% of their starting temperature, and then to 300 K in a few ps. VASP, in r²SCAN+rVV10 without spin, then relaxed each glass's atoms and volume at 0 K. Springs kept the hot anions from pairing. So fast a quench leaves more disorder than a real glass has, and the composition may really crystallise or unmix.", "cell": "Number 5 of 6. One cell's values scatter about the glass's.", "atoms_in_the_cell": {"Al": 25, "La": 11, "O": 62, "Si": 4}, "structure": {"method": "A learned potential's quench, last relaxed in r²SCAN+rVV10 by our DFT code.", "cubic_cell_side_angstrom": 11.181, "positions_angstrom": {"Al": [[10.51, 3.19, 4.49], [4.79, 7.64, 7.38], [5.38, 3.14, 4.1], [9.66, 5.69, 0.78], [8.18, 3.91, 2.54], [10.99, 6.69, 9.46], [10.36, 5.87, 3.47], [5.81, 6.6, 0.04], [2.0, 6.76, 6.99], [4.29, 0.8, 9.43], [2.12, 2.35, 3.08], [8.16, 8.27, 0.69], [4.21, 4.47, 7.16], [10.17, 0.32, 7.45], [1.46, 5.05, 1.23], [0.78, 0.62, 0.76], [6.93, 9.41, 6.04], [3.57, 1.5, 5.68], [3.75, 7.44, 1.81], [1.84, 4.57, 9.04], [5.97, 1.31, 6.67], [0.45, 8.42, 4.97], [0.69, 0.33, 4.87], [9.54, 8.51, 7.45], [6.79, 9.81, 2.82]], "La": [[4.3, 3.87, 11.06], [6.29, 6.33, 3.64], [9.69, 3.12, 10.22], [1.58, 9.56, 9.04], [7.44, 6.16, 8.53], [2.7, 5.53, 4.17], [0.61, 8.57, 1.5], [3.64, 9.57, 4.64], [7.59, 11.01, 9.24], [3.9, 10.91, 1.15], [8.27, 0.84, 4.49]], "O": [[0.92, 9.91, 4.14], [4.88, 4.75, 4.63], [0.54, 1.75, 10.62], [4.52, 7.93, 11.1], [0.67, 2.01, 4.1], [9.49, 2.93, 5.91], [0.08, 4.77, 4.49], [2.73, 1.34, 9.0], [4.21, 7.36, 3.57], [11.09, 8.5, 6.63], [5.67, 8.38, 8.75], [7.88, 11.11, 2.2], [6.08, 10.05, 10.85], [8.58, 4.31, 0.85], [3.55, 4.26, 8.81], [0.51, 0.51, 8.28], [9.55, 10.08, 8.23], [1.93, 4.6, 10.81], [2.16, 0.5, 5.71], [2.76, 5.25, 6.48], [8.58, 1.17, 11.07], [7.0, 8.28, 2.02], [1.48, 10.39, 0.04], [5.36, 8.54, 5.99], [9.59, 7.25, 8.64], [0.65, 7.95, 10.33], [7.29, 11.06, 6.67], [3.66, 2.29, 4.0], [3.86, 10.18, 9.71], [7.95, 8.19, 6.81], [4.37, 2.77, 6.6], [7.34, 7.26, 10.71], [10.86, 7.51, 3.7], [8.64, 5.49, 3.31], [6.32, 1.88, 4.84], [2.25, 3.9, 2.3], [7.07, 2.71, 7.11], [2.21, 6.56, 1.71], [1.93, 7.5, 5.35], [10.46, 0.15, 1.55], [5.01, 6.07, 1.51], [2.91, 9.02, 2.03], [9.22, 1.65, 8.16], [8.83, 9.79, 0.14], [5.32, 5.94, 7.29], [11.01, 5.29, 1.86], [8.84, 4.21, 8.26], [10.34, 0.28, 5.72], [6.46, 3.74, 2.8], [1.07, 6.05, 8.36], [0.8, 3.21, 8.58], [9.58, 7.38, 1.11], [5.85, 5.23, 10.16], [10.4, 5.37, 10.41], [5.15, 10.37, 2.96], [5.67, 0.88, 8.44], [2.03, 1.1, 1.88], [7.46, 9.67, 4.4], [3.08, 7.94, 7.74], [4.56, 1.59, 10.97], [4.69, 0.19, 5.94], [9.28, 2.75, 3.27]], "Si": [[8.94, 0.01, 0.97], [1.2, 1.73, 9.09], [8.62, 2.95, 7.27], [5.06, 9.09, 10.06]]}}, "density": {"method": "The volume that VASP's r²SCAN+rVV10 gave after the learned potential's quench.", "known_error": "It was 4% from the measured density (root mean square) in 45 oxide glasses and dense films.", "g_per_cm3": 3.93}, "thermal_conductivity": {"method": "Calculated by the harmonic theory of Allen and Feldman, in r²SCAN+rVV10 without spin, by our plane-wave PAW DFT code. That relaxed the cell's atoms again at its volume, to 0.003 eV/Å, and found its force constants by perturbation theory, at 500 eV and Γ. They were interpolated to 4×4×4 wavevectors, with the long-ranged forces of the Born charges. A mode's diffusivity sums its couplings to the others by the heat flux, and we gave that sum's delta function a Gaussian's standard deviation of 1.3 meV, which is four spacings of the lower half of the modes. The modes have Bose–Einstein statistics, and the structure is frozen at every temperature. Anharmonicity, the long free paths of sound waves, any electrons' heat and a film's interfaces are left out.", "known_error": "It usually reads low, and it failed its check on films. For about 55 bulk oxide glasses at room temperature, it gave a median 0.8 of the measured value, and 0.65 to 1.1 for eight in ten. About a quarter of those were measured as diffusivities, which we multiplied by our own heat capacities. For 19 oxide and nitride films the median was 0.8 too, but that range was 0.5 to 1.6, and it predicted the changes between one laboratory's films no better than assuming none. In–Zn and In–Ga–Zn oxides read 0.45 to 0.75, and no oxide of Hf or Zr could be checked. Other temperatures are nearly unchecked, and the cold values can be much lower still, as Si₃N₄'s was at 100 K.", "at_300_k_w_per_m_k": 0.856, "along_x_y_and_z_at_300_k_w_per_m_k": [0.867, 0.905, 0.796], "by_temperature_w_per_m_k": {"100 K": 0.406, "150 K": 0.578, "200 K": 0.702, "250 K": 0.791, "300 K": 0.856, "400 K": 0.938, "500 K": 0.985, "600 K": 1.01}}, "dielectric_response": {"method": "Perturbation theory in r²SCAN+rVV10 by our DFT code, on a shifted 2×2×2 mesh, with the ions' part from the harmonic modes at Γ. One soft mode can dominate that part in a cell.", "known_error": "These weren't themselves checked against measurements. In 356 oxide cells both constants were a median 2% above those of a method in VASP, whose static constant erred by about 25% against measured oxides. That one was 1.6 to 1.8 times too high for five of nine films with much La or Zr, and only 0.4 to 0.6 of the four highest measured constants, those of Nb₂O₅, SrTa₂O₆, LaLuO₃ and a bismuth borate.", "electronic_dielectric_constant": 3.01, "static_dielectric_constant": 10.2, "mean_born_charges_e": {"Al": 2.66, "La": 3.9, "O": -1.96, "Si": 3.06}}, "run_times": ["r²SCAN+rVV10 relaxation, perturbation theory with a field and Allen–Feldman sums in our DFT code (102 atoms): 435 s on 16 vCPUs (AMD EPYC)."]}